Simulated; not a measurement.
{"formula": "Sn4TeSe3", "space_group": "Pm", "property": "surface energy and work function", "of": {"face": "(0 0 1)", "terminations": ["half a plane of Sn, with Se at 1.57 Å beneath it as cut", "half a plane of Sn, with 2 Se at 1.89 Å beneath it as cut"]}, "method": {"name": "r²SCAN+rVV10 on a slab", "program": "dft", "known_error": "In our r²SCAN tests, work functions were 0.2 eV too low on average and up to 0.7 (37 faces of 16 crystals), and five elements' mean surface energies within 21% of measurement; compounds' are untested."}, "notes": ["The surface stress is rough: in our test on one face of a metal, it went from 0.8 to 1.9 N/m with the mesh and the thickness.", "The cut leaves half of one plane on each side, and a face that ends in a whole plane can have very different values.", "The cut breaks 12.6 Sn–Se (2.85 to 3.20 Å) and 6.3 Sn–Te (3.07 Å) bonds per nm², for the two new faces together.", "The slab's two sides differ, so its energy and stress are their means, and any pair of numbers is in the order of the terminations.", "The slab is bare and stoichiometric. A learned potential (PET-OMat) chose its cut and starting positions, from which r²SCAN+rVV10 relaxed it, with its middle held. A reconstruction may have been missed, and no other thickness was tried.", "The values leave out spin–orbit coupling."], "caution": "Some of these results are doubtful; see the notes after them.", "values": {"mean_surface_energy_J_per_m2": 0.44, "work_function_eV": null, "mean_tensile_surface_stress_averaged_over_directions_N_per_m": 0.4, "outer_atoms_move_out_from_slab_middle_A": [{"Sn": -0.32}, {"Sn": -0.42}]}, "structure": {"cell": {"a": 7.427, "b": 4.283, "c": 7.551, "beta": 109.25}, "sites": [["Sn", "1a", 0, 0, 0], ["Sn", "1a", 0.4896, 0, 0.5107], ["Sn", "1b", 0.0229, 0.5, 0.5196], ["Sn", "1b", 0.5017, 0.5, 0.9975], ["Te", "1a", 0.7572, 0, 0.2783], ["Se", "1a", 0.2581, 0, 0.7799], ["Se", "1b", 0.2596, 0.5, 0.2904], ["Se", "1b", 0.7598, 0.5, 0.7889]], "relaxed_in": "r²SCAN+rVV10", "starting_structure": "a calculated one from the Alexandria database", "slab": {"atoms": 32, "thickness_A": 14.3, "surface_cell": {"a": 7.43, "b": 8.57, "gamma": 90.0}}}, "ground_state": {"method": "r²SCAN+rVV10", "program": "dft", "energy_above_hull_meV_per_atom": 41, "magnetic_order": "none"}, "notes_on_the_results": {"notes": ["The crystal has next to no gap, but the slab has one of 0.27 eV, and its Fermi level is taken at the middle of that. So its levels are unreliable, and aren't given as values.", "Another cut of this face gives 0.46 J/m², as the mean of its two sides.", "Another cut of this face gives 0.5 J/m², as the mean of its two sides.", "The remaining notes are on the crystal's structure and ground state.", "Another structure of this formula, one from the Materials Project in space group Pm too but with its atoms arranged differently, lies 27 meV per atom below the crystal.", "The ground state's bands, in r²SCAN+rVV10, touch or overlap only slightly, and that functional can close a real gap."]}, "run_times": {"this_property": ["The learned potential PET-OMat, first guess at the structure, which DFT may not use (8 atoms): 9 s on 4 vCPUs (AMD EPYC).", "The learned potential PET-OMat, screening and relaxations of candidate slabs, 3 runs (at most 128 atoms): from 53 s (1 face) to 2.8 min (13 faces) on 16 vCPUs (AMD EPYC), summing to 4.6 min.", "r²SCAN+rVV10 relaxation in a fixed cell, 7 runs (cell with vacuum): from 24 s (16 atoms, 45 k-points, 6 steps) to 68 s (32 atoms, 25 k-points, 5 steps) on 16 vCPUs, summing to 5.6 min.", "r²SCAN+rVV10 single point, 11 runs: from 22 s (8 atoms, 1,001 k-points) to 92 s (24 atoms, 91 k-points, cell with vacuum) on 16 vCPUs, summing to 8.0 min.", "r²SCAN+rVV10 single point with band energies, 7 runs (cell with vacuum): from 34 s (16 atoms, 104 k-points, bands at 26 k-points) to 2.0 min (32 atoms, 56 k-points, bands at 16 k-points) on 16 vCPUs, summing to 7.5 min.", "Together these used 6.9 vCPU-hours.", "These runs were for 7 cuts of its faces together."]}}